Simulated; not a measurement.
{"formula": "Tl2UGeSe4", "space_group": "P2/m", "property": "orbital make-up of the electronic states", "method": {"name": "r²SCAN+rVV10, with Löwdin's projections of the states", "program": "our DFT code", "known_error": "In our tests on 61 crystals, our DFT code and VASP agreed within 0.05 eV on a centre and 1 point on a share nine times in ten, but another choice of orbitals often changes a share by 10 to 60% of itself, and typically moves a centre by 0.1 eV, or by 0.3 for an early metal's d and 0.7 for a metal's p."}, "notes": ["Our DFT code projects the states on free atoms' orbitals, made orthogonal by Löwdin's method, and our own script averages over energy, so counts and shares are approximate.", "A shell's centre is the mean energy of the middle 80% of its filled states, over all its element's atoms, and its marks are the means around their 10% and 90% points. Its count includes its share of the bonds, so a formally empty shell has one too.", "Energies are from the valence-band top, and states are counted down to −12 eV, or −17 for Tl 6s, Tl 6p, U 6d, Ge 4s, Ge 4p and Se 4p. A shell may have gaps between its marks, so its centre is a mean and needn't be a level. Weight in a distant band can pull a mark far out, and the centre too.", "In reality the 5f states of U are much changed by spin–orbit coupling and by correlation, which are left out, so their figures are only a rough guide.", "The shares of the highest filled and the lowest empty state are means over any states that are degenerate with them. Those within 0.3 eV can differ, since a flatter band nearby can outweigh that state.", "The rest of the states lies in shells that aren't named, such as most elements' outer s, or in no orbital, as between the atoms. Most metals' empty p shells aren't projected on, so their neighbours' counts and shares take in part of that weight.", "The d shell of U is wide enough to take in part of the neighbours' states, so its weight in the filled states can be too high.", "These states are calculated without spin–orbit coupling, which would split Se 4p and Tl 6p, and could mix or swap the make-up of the band edges.", "The remaining notes are on the crystal's structure and ground state.", "A partly filled 5f shell has several states in r²SCAN, and a calculation can end in one that is up to 0.1 eV per atom above the lowest, with another gap and another ranking of the magnetic orders.", "The ground state's moments on uranium are the spins alone, without the orbital moments that spin–orbit coupling brings. The real moments on uranium, and their order, may be quite different, or they may vanish.", "r²SCAN puts the filled 5f levels of uranium too high and the empty ones too low, so the real gap may be much wider than r²SCAN's.", "The ground state's two gaps alone don't show whether spin–orbit coupling has inverted the bands.", "With spin–orbit coupling a gap in r²SCAN+rVV10 is usually too narrow, unless the bands are inverted, so it needn't be nearer the real one than the gap without.", "r²SCAN+rVV10 can choose the wrong magnetic order, or give one to a crystal that really has none."], "values": {"filled_shells": {"Tl 6s": {"electrons_per_atom": 1.9, "centre_eV": -5.02, "lower_mark_eV": -6.4, "upper_mark_eV": -1.4}, "Tl 6p": {"electrons_per_atom": 1.0, "centre_eV": null, "lower_mark_eV": null, "upper_mark_eV": -1.7}, "U 6d": {"electrons_per_atom": 2.4, "centre_eV": null, "lower_mark_eV": null, "upper_mark_eV": -1.2}, "U 5f": {"electrons_per_atom": 2.9, "centre_eV": -0.86, "lower_mark_eV": -2.4, "upper_mark_eV": -0.2}, "Ge 4s": {"electrons_per_atom": 1.9, "centre_eV": -6.79, "lower_mark_eV": -10.0, "upper_mark_eV": -0.9}, "Ge 4p": {"electrons_per_atom": 1.8, "centre_eV": null, "lower_mark_eV": null, "upper_mark_eV": -2.2}, "Se 4p": {"electrons_per_atom": 4.4, "centre_eV": -2.74, "lower_mark_eV": -5.1, "upper_mark_eV": -1.3}}, "shares_within_0.3_eV_of_the_valence_band_top_percent": {"U 5f": 79, "Se 4p": 13, "U 6d": 4, "Tl 6p": 1, "Ge 4p": 1, "the rest": 1}, "shares_within_0.3_eV_of_the_conduction_band_bottom_percent": {"U 5f": 78, "Se 4p": 12, "Tl 6p": 6, "Ge 4p": 2, "U 6d": 1, "the rest": 2}, "shares_of_the_highest_filled_state_percent": {"U 5f": 81, "Se 4p": 17, "Tl 6p": 1, "the rest": 1}, "shares_of_the_lowest_empty_state_percent": {"U 5f": 70, "Se 4p": 14, "Tl 6p": 8, "Ge 4p": 3, "U 6d": 1, "the rest": 3}}, "structure": {"cell": {"a": 7.151, "b": 4.177, "c": 7.892, "beta": 107.31}, "sites": [["Tl", "1a", 0, 0, 0], ["Tl", "1e", 0.5, 0.5, 0], ["U", "1f", 0, 0.5, 0.5], ["Ge", "1g", 0.5, 0, 0.5], ["Se", "2m", 0.2361, 0, 0.7046], ["Se", "2n", 0.2619, 0.5, 0.2995]], "relaxed_in": "r²SCAN+rVV10", "starting_structure": "a calculated one from the Alexandria database"}, "ground_state": {"method": "r²SCAN+rVV10", "program": "our DFT code", "energy_above_hull_meV_per_atom": 27, "magnetic_order": "antiferromagnetic"}, "notes_on_the_results": {"notes": ["Part of Tl 6p lies far down, among the s bands, which pull its lower mark down to −13.0 eV, and can pull its centre too, which comes out at −4.69 eV, so neither is given as a value.", "Part of U 6d lies far down, among the s bands, which pull its lower mark down to −13.1 eV, and can pull its centre too, which comes out at −4.41 eV, so neither is given as a value.", "Part of Ge 4p lies far down, among the s bands, which pull its lower mark down to −11.5 eV, and can pull its centre too, which comes out at −4.20 eV, so neither is given as a value."]}, "run_times": {"this_property": ["Our DFT code, r²SCAN+rVV10 single point with density of states (16 atoms, 84 k-points, 416-point k-mesh for the density of states, spin-polarised): 4.5 min on 16 vCPUs (Intel Xeon)."]}}